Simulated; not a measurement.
{"formula": "Pd7Al", "space_group": "Fm-3m", "property": "relaxed structure and formation energy", "method": {"name": "r²SCAN", "program": "dft", "known_error": "On alloys and other crystals with few anions or none in our tests, it missed measured formation enthalpies by 0.05 eV per atom and volumes by 1.5% on average. Its competing phases and elements may have used any of our builds. Put on one zero, their energies agreed within 0.13 meV per atom in nine of ten, but about one magnetic run in fifty ended in another state."}, "notes": ["A learned potential took the relaxation's first steps, and DFT finished it. No distortion of lower symmetry was looked for, except any that an order of spins or orbitals brings, so the crystal may be unstable against one.", "The hull is built from a list of measured and predicted phases of these elements, in the same method. Most of those were relaxed by a learned potential and then loosely by DFT, which in a few left the potential's cell as it was.", "In our tests the cohesive energies of 22 transition metals missed by 0.4 eV per atom on average, and a compound carries its elements' errors in proportion.", "The states at the Fermi level are averaged over about 0.1 eV.", "A label such as Pd1 counts that element's sites, in the structure's order.", "The formation energy is relative to fcc Pd (ferromagnetic in r²SCAN, unlike the real metal; the moments lower that metal by about 10 meV per Pd atom) and fcc Al.", "Our list of phases has no other structure of this formula, so none was compared."], "values": {"formation_energy_eV_per_atom": -0.313, "energy_above_hull_meV_per_atom": 34, "cohesive_energy_eV_per_atom": 4.35, "band_gap_eV": 0.0, "states_at_fermi_level_per_eV_per_atom": 1.3, "unenhanced_sommerfeld_coefficient_mJ_per_K2_per_mol_of_atoms": 3.08, "density_g_per_cm3": 10.91, "volume_Å3_per_atom": 14.69, "magnetic_order": "none", "dimensions_of_bonding": 3, "is_polar": false, "nearest_neighbours_Å": {"Pd–Al": 2.75, "Pd–Pd": 2.75}, "neighbours": {"Pd1": "12 Pd at 2.75 Å [cuboctahedron]", "Pd2": "10 Pd at 2.75 Å and 2 Al at 2.75 Å [cuboctahedron]", "Al": "12 Pd at 2.75 Å [cuboctahedron]"}, "lowest_mixture_of_other_formulas": [{"formula": "Pd5Al", "space_group": "Pnma", "share_of_atoms": 0.75, "formation_energy_eV_per_atom": -0.463, "structure_is_from": "the Materials Project"}, {"formula": "Pd", "share_of_atoms": 0.25}], "energy_above_that_mixture_meV_per_atom": 34}, "structure": {"cell": {"a": 7.776}, "sites": [["Pd", "4a", 0, 0, 0], ["Pd", "24d", 0, 0.25, 0.25], ["Al", "4b", 0.5, 0.5, 0.5]], "relaxed_in": "r²SCAN", "before_relaxation": {"source": "a calculated one from the Alexandria database", "space_group": "Fm-3m", "cell": {"a": 7.859}, "sites": [["Pd", "4a", 0, 0, 0], ["Pd", "24d", 0, 0.25, 0.25], ["Al", "4b", 0.5, 0.5, 0.5]]}}, "notes_on_the_results": {"notes": ["The relaxed crystal is itself among the listed phases, one from Alexandria.", "No lower state came from starting with parallel or opposed spins."]}, "run_times": {"relaxation_and_ground_state": ["The learned potential PET-MAD, first guess at the structure, which DFT may not use (8 atoms): 22 s on 4 vCPUs (Intel Xeon).", "r²SCAN single point, 12 runs: from 4 s (8 atoms, 432 k-points, light settings) to 45 s (16 atoms, 216 k-points, spin-polarised, light settings) on 4 vCPUs, summing to 2.4 min.", "r²SCAN relaxation (8 atoms, 7×7×7 k-mesh, 5 steps): 9 s on 4 vCPUs (Intel Xeon 6975P-C).", "r²SCAN single point with band energies (8 atoms, 7×7×7 k-mesh, bands at 72 k-points): 19 s on 4 vCPUs (Intel Xeon Platinum 8259CL).", "Together these used 13 vCPU-minutes."]}}